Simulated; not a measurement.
{"formula": "Be", "space_group": "P6_3/mmc", "property": "relaxed structure and ground state", "method": {"name": "B3LYP", "program": "dft", "in_general": "The crystal is relaxed with density functional theory in a plane-wave PAW code, using B3LYP, a hybrid functional that was fitted to molecules, with a fifth of exact exchange, with spin. DFT starts from a learned potential's guess (PET-MAD or PET-OMat) where that lies near the starting structure, and from the starting structure too where the guess goes far. A few collinear magnetic orders are tried wherever a moment survives, and the relaxation keeps the starting symmetry unless such an order lowers it. All this is at 0 K, for perfectly ordered crystals, without zero-point energy, spin–orbit coupling, a Hubbard U or long-range dispersion forces. Here r²SCAN relaxes each crystal first and searches its magnetic orders. B3LYP then relaxes it again on a coarser k-mesh, and its energy is corrected to the usual mesh by the change that r²SCAN shows between the two. In HSE06, where we tested it, that leaves an error of about 2 meV per atom in an insulator, and up to 20 in a metal. Where both functionals give a crystal no moments and a gap of over 0.15 eV, and r²SCAN shows that the coarser mesh displaces its structure, that is corrected in the same way."}, "notes": ["B3LYP began from r²SCAN's result, and ran on a coarser k-mesh. Its energy is corrected to the usual mesh by the change that r²SCAN shows between the two, which in a metal leaves it uncertain by 5 to 20 meV per atom."], "structure": {"cell": {"a": 2.265, "c": 3.533}, "sites": [["Be", "2c", "1/3", "2/3", 0.25]], "relaxed_in": "B3LYP", "starting_structure": "a measured one from the Crystallography Open Database", "before_relaxation": {"space_group": "P6_3/mmc", "cell": {"a": 2.285, "c": 3.584}, "sites": [["Be", "2c", "1/3", "2/3", 0.25]]}}, "values": {"volume_Å3_per_atom": 7.85, "density_g_per_cm3": 1.91, "formation_energy_eV_per_atom": 0.0, "band_gap_eV": 0.0, "magnetic_order": "none"}, "measured": ["Measured at an unlisted temperature: a = 2.285 Å and c = 3.584 Å (Acta Crystallographica, Section B 40, 169, 1984; COD 9017314). The relaxed volume is 3.1% smaller."], "notes_on_the_results": {"notes": ["Relaxed Be: space group P6_3/mmc, 2 atoms in the primitive cell, 7.85 Å³ per atom, 1.91 g/cm³", "Neighbours: Be has 12 Be (6 at 2.20 and 6 at 2.27 Å) [anticuboctahedron].", "Formation energy: 0.000 eV per atom, from hcp Be (space group P6_3/mmc).", "Magnetism: no moments.", "r²SCAN had relaxed the crystal to 7.90 Å³ per atom.", "Band gap (B3LYP): none, so it is a metal."]}, "run_times": {"this_calculation": ["r²SCAN single point, 3 runs (2 atoms): from 1 s (3,179 k-points) to 3 s (15,979 k-points) on 4 vCPUs, summing to 6 s.", "r²SCAN relaxation (2 atoms, 6,776 k-points, 5 steps): 5 s on 4 vCPUs (Intel Xeon 6975P-C).", "r²SCAN relaxation (2 atoms, 15,979 k-points, 4 steps): 8 s on one H100 GPU.", "B3LYP relaxation (2 atoms, 3,179 k-points, 5 steps): 60 s on 16 vCPUs (AMD EPYC).", "Together these used 17 vCPU-minutes and 8 s of an H100."]}}